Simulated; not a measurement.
{"material": "amorphous Ta₀.₈Hf₀.₂O₂.₄ on Si", "family": "amorphous insulators on silicon, germanium and other cubic channels", "design": {"channel": "Si", "host": "Ta", "guest": "Hf", "share": 0.2, "nitrogen": 0}, "what": "band alignment of amorphous Ta₀.₈Hf₀.₂O₂.₄ and Si(001), as the mean of 10 stacks", "method": "A stack is periodic, with two abrupt interfaces on Si(001), and has no native oxide, interlayer, hydrogen or fixed charge. The insulator has just enough extra anions to take the electrons of the faces' cut bonds. The insulator was melted and quenched between the faces by the learned potential PET-MAD, with every mass set to 25 u, under restraints that keep the channel whole, its back bonds free of anions, the anions apart and the film unpolarised. Then r²SCAN relaxed it for up to about eight steps at one k-point, with the channel's inner planes held, and lined up the two sides by the potentials at their atoms. The insulator's edges are medians over 6 cells of the glass alone, which PET-MAD quenched and r²SCAN relaxed. They are from PBE0 with 1/ε∞ of exact exchange, in one snapshot of PET-MAD's zero-point and 300 K vibrations. The channel's edges are HSE06's at r²SCAN's lattice, with the valence edge raised as spin–orbit coupling raises r²SCAN's. The code is our DFT code, but for the channel's lattice and spin–orbit shift and the glass's ε∞, which are VASP's. The optical permittivity is from r²SCAN in VASP.", "check_against_measurements": {"summary": "This method failed its check, against internal photoemission from one group on 12 channels and photoemission from seven groups on silicon. Between channels, a change in the insulator's conduction edge over the channel's valence edge was 0.68 eV off (root mean square), where 0.5 was allowed and predicting no change gives 0.70. A change of insulator was 0.69 eV off for electrons, against 0.64, and 0.87 for holes, against 0.92. Without silica, both were about twice as far off as predicting no change. Against internal photoemission, the conduction edges of insulators other than silica lay 0.5 eV too low on silicon, on average, and 0.5 eV too high on germanium. Barriers for holes were 0.7 eV too high on average, and Al₂O₃'s and HfO₂'s on silicon 0.9 to 2.3 eV too high. Nine of the alloy channels weren't compared, SiGe among them. The channel's gap, which the barrier for electrons subtracts, is unchecked, as are the density, the permittivity and the bonds.", "properties": {}}, "caveats": ["The potential feels no long-range field, and it sets where the ions near the interface end up, and so the interface's dipole. Melting eight pairs again in r²SCAN moved their mean barriers by up to 0.7 eV, and the standard errors leave that out.", "A stack has a gap if r²SCAN gives it over 0.3 eV at its one k-point. The others are averaged in, and the mean is unsound if they are the majority.", "By our own rule, a cell is partly crystallised if its cations' strongest Bragg peak is over half a perfect crystal's. Glassy ones have 0.15 to 0.4 of it, and some lie between.", "The hybrid's gaps of these glasses can miss those of real films by about 2 eV either way. Silica's is 9.9 eV against a measured 8.9 (Afanas'ev and Stesmans, 2000)."], "against_photoemission": "This very pair wasn't compared. In the check's Ta₂O₅ on Si, the barrier for holes is 0.53 eV above one group's measured value. This design may miss by another amount.", "percent_of_stacks_with_a_gap": 100.0, "channel_gap_ev": 1.117, "values": {"electron_barrier_ev": 0.669, "hole_barrier_ev": 3.971, "insulator_gap_ev": 5.757, "density_g_cm3": 7.209, "optical_permittivity": 3.856}, "standard_errors_of_sampling": {"electron_barrier_ev": 0.117, "hole_barrier_ev": 0.089, "insulator_gap_ev": 0.119, "density_g_cm3": 0.135, "optical_permittivity": 0.07}, "standard_deviation_between_stacks_ev": 0.242, "with_the_glass_edges_from": {"r2scan": {"electron_barrier_ev": -0.029, "hole_barrier_ev": 2.963}, "hse06": {"electron_barrier_ev": 0.365, "hole_barrier_ev": 3.641}, "dielectric_dependent_pbe0_at_rest": {"electron_barrier_ev": 0.774, "hole_barrier_ev": 4.088}}, "partly_crystallised_but_counted_with_the_rest": {"stacks": "0 of 10", "cells_of_the_glass": "0 of 6"}, "definitions": "The barrier for holes is the channel's valence edge less the insulator's, and that for electrons is the insulator's conduction edge less the channel's. By our own rule, the glass's valence edge passes over one filled level for every 20 anions, which in oxides usually puts it 0.2 to 0.7 eV under the highest, and with nitrogen can put it further. Its conduction edge passes over up to as many empty levels that are spread over fewer than ten atoms.", "run_times": ["r²SCAN and HSE06 on the channel's crystal in our DFT code (8 atoms): 26 s on 16 vCPUs (Intel Xeon).", "melt, quench and vibrations of the glass with PET-MAD, 6 runs (102 atoms): 1,448 to 2,273 s each on 4 vCPUs (AMD EPYC).", "r²SCAN relaxation of the glass in our DFT code, 6 runs (102 atoms): 154 to 651 s each on 16 vCPUs (AMD EPYC, Intel Xeon).", "levels of the glass in our DFT code, once with HSE06 and twice with dielectric-dependent PBE0, 6 runs (102 atoms): 283 to 591 s each on 16 vCPUs (AMD EPYC, Intel Xeon).", "melt and quench of the insulator on the channel with PET-MAD, 10 runs (206 atoms): 830 to 1,668 s each on 16 vCPUs (AMD EPYC, Intel Xeon).", "r²SCAN relaxation of the stack in our DFT code, 10 runs (206 atoms): 99 to 617 s each on 16 vCPUs (AMD EPYC, Intel Xeon)."]}